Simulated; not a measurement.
{"formula": "Ba8Sr2Ga", "space_group": "C2/m", "property": "relaxed structure and formation energy", "method": {"name": "r²SCAN", "program": "dft", "known_error": "On alloys and other crystals with few anions or none in our tests, it missed measured formation enthalpies by 0.05 eV per atom and volumes by 1.5% on average. Its competing phases and elements may have used any of our builds. Put on one zero, their energies agreed within 0.13 meV per atom in nine of ten, but about one magnetic run in fifty ended in another state."}, "notes": ["A learned potential took the relaxation's first steps, and DFT finished it. No distortion of lower symmetry was looked for, except any that an order of spins or orbitals brings, so the crystal may be unstable against one.", "The hull is built from a list of measured and predicted phases of these elements, in the same method. Most of those were relaxed by a learned potential and then loosely by DFT, which in a few left the potential's cell as it was.", "The states at the Fermi level are averaged over about 0.1 eV.", "A label such as Ba1 counts that element's sites, in the structure's order.", "The formation energy is relative to bcc Ba, fcc Sr (ferromagnetic in r²SCAN, unlike the real metal; the moments lower that metal by about 8 meV per Sr atom) and α-Ga.", "Our list of phases has no other structure of this formula, so none was compared."], "caution": "Some of these results are doubtful; see the notes after them.", "values": {"formation_energy_eV_per_atom": -0.056, "energy_above_hull_meV_per_atom": 55, "cohesive_energy_eV_per_atom": 2.12, "band_gap_eV": 0.0, "states_at_fermi_level_per_eV_per_atom": 0.85, "unenhanced_sommerfeld_coefficient_mJ_per_K2_per_mol_of_atoms": 2.0, "density_g_per_cm3": 3.5, "volume_Å3_per_atom": 57.91, "magnetic_order": "antiferromagnetic", "kind_of_order_is_decided_in_this_method": true, "net_moment_μB_per_formula_unit": 0.0, "dimensions_of_bonding": 3, "is_polar": false, "nearest_neighbours_Å": {"Ba–Ga": 3.31, "Ba–Ba": 3.89, "Ba–Sr": 4.27}, "neighbours": {"Ba1": "1 Ga at 3.54 Å, 6 Ba (2 at 4.16, 1 at 4.36 and 3 at 4.48 Å) and 3 Sr (1 at 4.59 and 2 at 4.78 Å)", "Ba2": "1 Ga at 3.31 Å, 7 Ba at 4.12 to 4.48 Å and 2 Sr at 4.32 Å", "Ba3": "9 Ba at 4.13 to 5.01 Å and 4 Sr (1 at 4.27, 2 at 4.41 and 1 at 4.45 Å)", "Ba4": "2 Ga at 3.76 Å, 8 Ba (5 at 3.89 to 4.16 and 3 at 4.68 to 4.92 Å) and 1 Sr at 4.77 Å", "Sr": "10 Ba at 4.27 to 4.78 Å and 2 Sr at 4.32 Å [distorted cuboctahedron]", "Ga": "8 Ba (2 at 3.31, 2 at 3.54 and 4 at 3.76 Å) [cube]"}, "lowest_mixture_of_other_formulas": [{"formula": "Ba13Sr2", "space_group": "P-1", "share_of_atoms": 0.805, "formation_energy_eV_per_atom": -0.022, "structure_is_from": "Alexandria"}, {"formula": "Sr8Ga7", "space_group": "P2_13", "share_of_atoms": 0.14, "formation_energy_eV_per_atom": -0.481, "structure_is_from": "the Materials Project"}, {"formula": "Ba8Ga7", "space_group": "P2_13", "share_of_atoms": 0.055, "formation_energy_eV_per_atom": -0.468, "structure_is_from": "the Materials Project"}], "energy_above_that_mixture_meV_per_atom": 55}, "structure": {"cell": {"a": 23.022, "b": 6.43, "c": 8.635, "beta": 94.74}, "sites": [["Ba", "4i", 0.0877, 0, 0.3561], ["Ba", "4i", 0.1293, 0, 0.858], ["Ba", "4i", 0.3138, 0, 0.8704], ["Ba", "4i", 0.4814, 0, 0.2156], ["Sr", "4i", 0.2878, 0, 0.375], ["Ga", "2a", 0, 0, 0]], "relaxed_in": "r²SCAN", "before_relaxation": {"source": "a calculated one from the Alexandria database", "space_group": "C2/m", "cell": {"a": 22.674, "b": 6.441, "c": 8.47, "beta": 93.51}, "sites": [["Ba", "4i", 0.0862, 0, 0.3665], ["Ba", "4i", 0.1358, 0, 0.8712], ["Ba", "4i", 0.3215, 0, 0.8594], ["Ba", "4i", 0.4772, 0, 0.2215], ["Sr", "4i", 0.2853, 0, 0.3658], ["Ga", "2a", 0, 0, 0]]}}, "notes_on_the_results": {"notes": ["DFT often gives a metal weak moments that the real one lacks, so this one's may not be real.", "In its magnetic order, a distortion strains the crystal by up to 0.3% and shifts atoms by up to 0.07 Å, which is averaged out in the structure that is given."]}, "run_times": {"relaxation_and_ground_state": ["The learned potential PET-MAD, first guess at the structure, which DFT may not use (11 atoms): 14 s on 4 vCPUs (AMD EPYC).", "r²SCAN single point, 2 runs (11 atoms): 13 s (64 k-points, light settings) and 52 s (25 k-points, spin-polarised) on 4 vCPUs (AMD EPYC).", "r²SCAN single point, 17 runs (spin-polarised): from 18 s (11 atoms, 72 k-points, light settings) to 12 min (22 atoms, 96 k-points) on 16 vCPUs, summing to 28 min.", "r²SCAN relaxation, 5 runs (spin-polarised): from 56 s (11 atoms, 162 k-points, 2 steps) to 9.1 min (22 atoms, 36 k-points, 11 steps) on 16 vCPUs, summing to 17 min.", "r²SCAN single point with band energies (22 atoms, 96 k-points, bands at 139 k-points, spin-polarised): 13 min on 16 vCPUs (AMD EPYC).", "Together these used 16 vCPU-hours."]}}